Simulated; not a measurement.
{"formula": "SbP4O12", "space_group": "P-1", "property": "Bader charges", "method": {"name": "r²SCAN, with Bader's analysis of the density", "program": "our DFT code", "known_error": "In our tests on over 100 crystals, our DFT code's and VASP's mean charges of an element differed by 0.01 e in the median, and by about 0.3 e at most, in perchlorates, where our DFT code's match a calculation with all the electrons."}, "notes": ["Sites are numbered by element in the order of the structure's list, and are given only where an element's atoms differ by 0.05 e or more.", "A Bader charge is not an oxidation state: in a salt it's usually smaller, and in an alloy it also counts how the atoms share the space.", "Our own script averages the atoms' charges, and gives any maximum of the density on a bond between two like atoms of a non-metal or metalloid to those atoms.", "The values leave out spin–orbit coupling.", "The remaining notes are on the crystal's structure and ground state.", "The gap in r²SCAN is typically 20 to 30% too narrow, by our tests."], "caution": "The crystal's structure or ground state is in some doubt; see the notes after the results.", "structure": {"cell": {"a": 7.101, "b": 7.734, "c": 9.941, "alpha": 94.49, "beta": 108.07, "gamma": 112.7}, "sites": [["Sb", "1a", 0, 0, 0], ["Sb", "1g", 0, 0.5, 0.5], ["P", "2i", -0.0284, 0.3405, 0.8041], ["P", "2i", 0.28, 0.7133, 0.0077], ["P", "2i", 0.2883, 0.2581, 0.5401], ["P", "2i", 0.4825, 0.3264, 0.3158], ["O", "2i", -0.027, 0.1494, 0.8088], ["O", "2i", 0.0914, 0.6283, 0.3522], ["O", "2i", 0.1222, 0.7916, 0.9309], ["O", "2i", 0.1087, 0.3162, 0.4515], ["O", "2i", 0.2013, 0.6327, 0.1401], ["O", "2i", 0.2368, 0.1054, 0.6159], ["O", "2i", 0.2027, 0.5055, 0.9012], ["O", "2i", 0.2889, 0.6696, 0.6503], ["O", "2i", 0.3296, 0.2346, 0.1657], ["O", "2i", 0.3939, 0.2193, 0.4276], ["O", "2i", 0.4862, 0.4607, 0.6431], ["O", "2i", 0.5173, 0.8151, 0.061]], "relaxed_in": "r²SCAN", "starting_structure": "a calculated one from the Materials Project"}, "values": {"mean_charges_e": {"Sb": 2.77, "P": 3.86, "O": -1.52}, "charges_of_unlike_sites_e": {"Sb1": 2.27, "Sb2": 3.27, "P1": 3.89, "P2": 3.81, "P3": 3.84, "P4": 3.9, "O1": -1.49, "O2": -1.48, "O3": -1.51, "O4": -1.45, "O5": -1.59, "O6": -1.46, "O7": -1.59, "O8": -1.45, "O9": -1.5, "O10": -1.6, "O11": -1.6, "O12": -1.48}, "mean_basin_volumes_Å3": {"Sb": 12.3, "P": 3.0, "O": 16.7}}, "ground_state": {"method": "r²SCAN", "program": "our DFT code", "energy_above_hull_meV_per_atom": 48, "magnetic_order": "none"}, "notes_on_the_results": {"notes": ["The basins leave out 4% of the cell, where the density is under 0.001 electrons per bohr³.", "The remaining notes are on the crystal's structure and ground state.", "The crystal's relaxation moved far from the starting structure.", "Another structure of this formula, one from the Materials Project in space group C2/c, lies 6 meV per atom below the crystal."]}, "run_times": {"this_property": ["Our DFT code, r²SCAN single point with Bader charges (34 atoms, 90 k-points): 36 s on 16 vCPUs (AMD EPYC)."]}}